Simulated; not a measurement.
{"formula": "ZnCo2O4", "space_group": "Fd-3m", "property": "the phonon spectrum, its stability, and the vibrational entropy and zero-point energy", "method": {"name": "harmonic phonons, starting from the crystal as relaxed in r²SCAN+U (U = 2.3 eV on Co)", "program": "dft", "settings": {"functional": "PBEsol"}, "run_in": "PBEsol", "as_run": ["The crystal was first relaxed again in that method, from 9.38 to 9.28 Å³ per atom.", "The LO–TO splitting is from Born charges and ε∞ found by perturbation theory with PBEsol."], "by_quantity": ["standard entropy: PBEsol, harmonic, at 298 K, on the crystal relaxed again in that", "heat capacity: PBEsol, harmonic, at constant volume, at 298 K, on the crystal relaxed again in that", "highest phonon at Γ without LO–TO splitting: PBEsol, harmonic, on the crystal relaxed again in that"], "in_general": "Force constants come from frozen waves, after relaxing the crystal again if the functional is another, and the LO–TO splitting from Born charges. Anharmonicity is left out, so a structure that heat keeps stable can have imaginary modes. Soft modes depend strongly on the cell, and therefore on the functional. Nine in ten simple crystals' entropies lie within 6% of measured ones (76 tests; CRC Handbook; Robie and Hemingway, 1995). The DFT code gives the forces and Born charges. Our own scripts find the force constants and frequencies at the calculated wavevectors. phonopy interpolates between them, and the scripts sum over its modes."}, "notes": ["Dispersion: every mode's frequency in cm⁻¹ along three lines from Γ, in the reciprocal axes of the conventional cell, up to the wave that doubles the primitive cell. A point with * is interpolated. At ζ = 0 the modes have the field of a long wave along that line."], "values": {"has_no_imaginary_phonon_by_PBEsol": true, "lowest_optical_phonon_at_Γ_(negative_if_imaginary)_by_PBEsol_in_cm⁻¹": 176, "highest_phonon_at_Γ_without_the_LO_shift_by_PBEsol_in_cm⁻¹": 698, "lowest_phonon_among_the_waves_that_double_the_cell_(negative_if_imaginary)_by_PBEsol_in_cm⁻¹": 107, "most_imaginary_phonon_(negative_or_0_if_there_is_none)_by_PBEsol_in_cm⁻¹": 0, "top_of_the_phonon_spectrum_by_PBEsol_in_cm⁻¹": 698, "mean_phonon_frequency_by_PBEsol_in_cm⁻¹": 424, "ratio_of_the_lowest_phonon_gap's_upper_edge_to_its_lower_(1_if_there_is_no_gap)_by_PBEsol": 1, "zero-point_energy_by_PBEsol_in_meV_per_atom": 78.9, "vibrational_entropy_at_298_K_by_PBEsol_in_J/(K·mol_of_atoms)": 14.4, "harmonic_heat_capacity_at_298_K_by_PBEsol_in_J/(K·mol_of_atoms)": 17.5}, "structure": {"origin_choice": 2, "cell": {"a": 8.068}, "sites": [["Zn", "8a", 0.125, 0.125, 0.125], ["Co", "16d", 0.5, 0.5, 0.5], ["O", "32e", 0.2638, 0.2638, 0.2638]], "relaxed_in": "r²SCAN+U (U = 2.3 eV on Co)", "starting_structure": "a calculated one from the Materials Project"}, "notes_on_the_results": {"notes": ["Harmonic phonons with PBEsol, by frozen waves at 3 distinct wavevectors, interpolated by phonopy from a superlattice that is at least 11 Å across. The crystal was first relaxed again in that method, from 9.38 to 9.28 Å³ per atom. The calculation is without spin, as the crystal had no moments in r²SCAN+U. The LO–TO splitting is from Born charges and ε∞ found by perturbation theory with PBEsol.", "Structure in PBEsol: {\"group\": \"Fd-3m\", \"origin\": 2, \"cell\": {\"a\": 8.039}, \"sites\": [[\"Zn\", \"8a\", 0.125, 0.125, 0.125], [\"Co\", \"16d\", 0.5, 0.5, 0.5], [\"O\", \"32e\", 0.2647, 0.2647, 0.2647]]} Neighbours: Zn has 4 O at 1.95 Å [ZnO₄ tetrahedron]. Co has 6 O at 1.90 Å [CoO₆ octahedron, angles 83 to 97°]. O has 3 Co at 1.90 Å and 1 Zn at 1.95 Å. The shortest Co–Co distance is 2.84 Å, Zn–Co 3.33 Å and Zn–Zn 3.48 Å.", "Stability: no mode is imaginary at the wavevectors that were calculated, and the interpolation finds none between them, though it can miss a weak instability to a uniform strain.", "At Γ the optical modes are at 176 (×3), 198 (×3), 237 (×3), 371 (×2), 384 (×3), 446 (×3), 472 (×2), 476, 514 (×3), 516 (×3), 522 (×2), 582 (×3), 608 (×3), 637 (×3), 676 and 698 cm⁻¹. That is without the field of a longitudinal wave, which raises no mode above the highest. No mode elsewhere is higher.", "On the zone's boundary, where a wave doubles the cell, the lowest mode at each point is 107 cm⁻¹ at L and 137 cm⁻¹ at X. The softest has 45% of its kinetic energy on Co, 30% on Zn and 25% on O, and moves the atoms mostly across the wavevector.", "The spectrum has no gap wider than 6 cm⁻¹.", "The mean frequency is 424 cm⁻¹. By element it is 192 for Zn, 349 for Co and 520 for O. At 298 K the root-mean-square displacement along one axis is 0.068 Å for Zn, 0.052 Å for Co and 0.064 Å for O.", "The zero-point energy is 78.9 meV per atom, and the vibrational free energy, with it, is 61 meV per atom at 298 K, −8 at 600 K and −153 at 1000 K. At 298 K the entropy is 14.4 and the heat capacity at constant volume 17.5 J/(K·mol of atoms), which is 70% of 3R. These leave out anharmonicity and thermal expansion.", "Along (ζ, 0, 0), ζ = 0: 0 (×3), 176 (×3), 198 (×2), 205, 237 (×3), 371 (×2), 384 (×2), 385, 446 (×3), 472 (×2), 476, 514 (×3), 516 (×3), 522 (×2), 582 (×2), 608 (×3), 617, 637 (×2), 649, 676, 698; ζ = 1/2*: 83 (×2), 139, 164 (×2), 176, 203, 205 (×2), 241 (×2), 254, 344, 346 (×2), 348, 385, 439, 467, 469 (×2), 478, 485, 511, 514, 514, 521 (×2), 533 (×2), 549, 577 (×2), 601 (×2), 607, 625, 630 (×2), 645, 665, 690; ζ = 1: 137 (×2), 153 (×2), 186 (×2), 191 (×2), 270 (×2), 280 (×2), 290 (×2), 297 (×2), 398 (×2), 488 (×2), 494 (×2), 501 (×2), 504 (×2), 518 (×2), 560 (×2), 569 (×2), 582 (×2), 583 (×2), 622 (×2), 641 (×2), 664 (×2).", "Along (ζ, ζ, 0), ζ = 0: as above; ζ = 1/2*: 98, 115, 152, 157, 173, 182, 196, 214, 222, 236, 240, 279, 283, 341, 353 (×2), 361, 422, 477 (×2), 481, 487, 488, 503, 507, 510, 524, 529, 543, 551, 557, 570, 576, 598, 603, 609, 610, 612, 632, 655, 664, 683; ζ = 1: 137 (×2), 153 (×2), 186 (×2), 191 (×2), 270 (×2), 280 (×2), 290 (×2), 297 (×2), 398 (×2), 488 (×2), 494 (×2), 501 (×2), 504 (×2), 518 (×2), 560 (×2), 569 (×2), 582 (×2), 583 (×2), 622 (×2), 641 (×2), 664 (×2).", "Along (ζ, ζ, ζ), ζ = 0: as above; ζ = 1/4*: 61 (×2), 130, 165 (×2), 175, 201 (×2), 215, 226, 249 (×2), 343 (×2), 358, 378 (×2), 452, 461, 463 (×2), 480 (×2), 509, 510 (×2), 525 (×2), 531 (×2), 540, 577 (×2), 608 (×2), 609, 619, 628 (×2), 652, 670, 693; ζ = 1/2: 107 (×2), 141 (×2), 172, 194, 200 (×2), 216, 253, 271 (×2), 301, 305 (×2), 377 (×2), 437, 474 (×2), 485, 490 (×2), 491, 507 (×2), 533 (×2), 539 (×2), 571 (×2), 577, 583, 610 (×2), 615 (×2), 627, 649, 673, 686."]}, "run_times": {"this_calculation": ["PBEsol single point, 4 runs (14 atoms): from 4 s to 8 s (both of those: 8×8×8 k-mesh) on 4 vCPUs, summing to 21 s.", "PBEsol single point, 14 runs: from 11 s (14 atoms, 8×8×8 k-mesh) to 91 s (28 atoms, 256 k-points) on 16 vCPUs, summing to 10 min.", "PBEsol relaxation (14 atoms, 5×5×5 k-mesh, 5 steps): 7 s on 4 vCPUs (Intel Xeon).", "PBEsol single point with band energies, 3 runs (14 atoms, 6×6×6 k-mesh): from 4 s (bands at 10 k-points) to 9 s (bands at 47 k-points) on 4 vCPUs, summing to 17 s.", "PBEsol DFPT permittivity and Born charges with their ground state (14 atoms, 7×7×7 k-mesh, further k-points of its own for the field's response): 10 s on 16 vCPUs (AMD EPYC).", "phonopy, phonon spectrum and thermal properties from given force constants (14 atoms): 5 s on 4 vCPUs (AMD EPYC).", "phonopy, phonon dispersion from given force constants (14 atoms): 3 s on 4 vCPUs (AMD EPYC).", "Together these used 2.9 vCPU-hours."]}}